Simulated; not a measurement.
{"formula": "Zr(IO3)4", "space_group": "P4/n", "property": "effective masses", "method": {"name": "r²SCAN+rVV10 without spin–orbit coupling or phonons, as the bare bands' conductivity masses, averaged over each edge's carriers at 300 K", "program": "The DFT code and BoltzTraP2 26.3.1", "known_error": "We have no test on bands as narrow as its holes', whose masses depend strongly on the functional, and whose real carriers often hop as small polarons, while in our tests the electrons' masses of 12 semiconductors were 8% off HSE06's."}, "notes": ["A carrier's mass is the harmonic mean over directions.", "The distance to the next band is the least at one k-point, among the states within 0.1 eV of the edge.", "Spin–orbit coupling on its heavy atoms can change the masses markedly.", "The calculated cell is nearly 2 copies of a smaller one. That folds the bands, so the next band can be the same one, brought from another wavevector.", "The remaining notes are on the crystal's structure and ground state.", "The gap in r²SCAN+rVV10 is typically 20 to 30% too narrow, by our tests."], "structure": {"origin_choice": 2, "cell": {"a": 8.375, "c": 7.362}, "sites": [["Zr", "2c", 0.25, 0.25, 0.0582], ["I", "8g", 0.0016, 0.0319, 0.7276], ["O", "8g", -0.0006, 0.6506, 0.4481], ["O", "8g", 0.0428, 0.1765, 0.2211], ["O", "8g", 0.045, 0.34, 0.9037]], "relaxed_in": "r²SCAN+rVV10", "starting_structure": "a measured one from the Crystallography Open Database"}, "values": {"electron_mass_mₑ": 1.2, "electron_masses_by_direction_mₑ": {"in the ab plane": 0.89, "along c": 3.0}, "electron_density_of_states_mass_mₑ": 1.3, "effective_density_of_conduction_states_at_300_K_per_cm3": 3.7e+19, "distance_to_the_next_conduction_band_eV": 0.23, "hole_mass_mₑ": 5.9, "hole_masses_by_direction_mₑ": {"in the ab plane": 12, "along c": 2.9}, "hole_density_of_states_mass_mₑ": 14, "effective_density_of_valence_states_at_300_K_per_cm3": 1.3e+21, "distance_to_the_next_valence_band_eV": 0.0}, "ground_state": {"method": "r²SCAN+rVV10", "program": "dft", "energy_above_hull_meV_per_atom": 0, "magnetic_order": "none"}, "run_times": {"this_property": ["r²SCAN+rVV10 single point with band energies, 6 runs (34 atoms, 3×3×3 k-mesh): from 6 s (bands at 1 k-point) to 68 s (bands at 320 k-points) on 16 vCPUs (AMD EPYC), summing to 3.7 min.", "BoltzTraP2, band interpolation and Boltzmann transport (34 atoms, 11 bands, 375 irreducible k-points): 5 s on 4 vCPUs (AMD EPYC).", "Together these used 60 vCPU-minutes."]}}